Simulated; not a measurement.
{"formula": "Ta2V4Ga3N3", "space_group": "C2/c", "property": "magnetic ground state among collinear orders", "method": {"name": "r²SCAN", "program": "dft", "known_error": "On metals of V to Ni other than oxides and halides in our tests, it told rightly whether a magnet has a net moment or is an antiferromagnet in 82 of 96, made strong magnets' net moments 14% too large on average, and gave moments to 13 of 22 that have no magnetic order. Its competing phases and elements may have used any of our builds. Put on one zero, their energies agreed within 0.13 meV per atom in nine of ten, but about one magnetic run in fifty ended in another state."}, "notes": ["The moments are spins alone, and a site's is that within a sphere whose radius is about 0.4 of its atom's shortest bond.", "A label such as V1 counts that element's sites, in the structure's order.", "The values with spin–orbit coupling rest on a further run, with no atom moved and the spins started along c. All the others leave it out.", "Plain r²SCAN's moments in the antiferromagnetic metals that we tested were about right where the measured ones are large, but 1 to 2 μB too high where those are about 2 μB or less. Plain r²SCAN also gives moments, small or large, to many metals that have no magnetic order."], "caution": "Some of these results are doubtful; see the notes after them.", "structure": {"cell": {"a": 8.977, "b": 5.185, "c": 13.1, "beta": 103.3}, "sites": [["Ta", "8f", 0.0512, 0.0848, 0.899], ["V", "8f", 0.1106, 0.4204, 0.0807], ["V", "8f", 0.2212, 0.415, 0.4192], ["Ga", "4e", 0, 0.5251, 0.25], ["Ga", "8f", 0.195, 0.1121, 0.2491], ["N", "4c", 0.25, 0.25, 0], ["N", "8f", 0.0806, 0.2416, 0.5]], "relaxed_in": "r²SCAN", "starting_structure": "a calculated one from the Open Quantum Materials Database"}, "values": {"magnetic_order": "antiferromagnetic", "kind_of_order_is_decided_in_this_method": true, "net_moment_μB_per_formula_unit": 0.0, "site_moments_μB": {"V1": [0.84, -0.84], "V2": [0.85, -0.85]}, "with_spin_orbit": {"sizes_of_spin_moments_μB": {"V": 0.84}}, "without_it_on_the_same_k_points": {"sizes_of_spin_moments_μB": {"V": 0.84}}, "list_of_orders": [{"order": "the ground state's order (spins opposed in all of the V1–V1 pairs at 2.68 Å, all of the V1–V2 pairs at 2.67 Å, all of the V1–V1 pairs at 4.04 Å, all of the V1–V2 pairs at 4.04 Å, all of the V2–V2 pairs at 4.04 Å and none of the V1–V2 pairs at 4.32 Å)", "energy_meV_per_magnetic_atom": -31}, {"order": "spins opposed in all of the V1–V1 pairs at 2.68 Å, all of the V1–V2 pairs at 2.67 Å, all of the V1–V1 pairs at 4.04 Å, all of the V1–V2 pairs at 4.04 Å, all of the V2–V2 pairs at 4.04 Å and all of the V1–V2 pairs at 4.32 Å", "energy_meV_per_magnetic_atom": -14.4}, {"order": "no moments", "energy_meV_per_magnetic_atom": 0}]}, "ground_state": {"method": "r²SCAN", "program": "dft", "energy_above_hull_meV_per_atom": 52}, "notes_on_the_results": {"notes": ["By their coarse meshes of k-points, the list's energies can be several meV off.", "Spins are opposed in all of the V1–V1 pairs at 2.68 Å and in all of the V1–V2 pairs at 2.67 Å. The spins form (001) layers 2.1 to 4.3 Å apart, two up and two down. The pairs that N bridges at over 140° are V–N–V at 4.04 Å (176 to 180°), all opposed. Only some starts reach its moments, and DFT often gives such a metal moments that the real one lacks, so this one's may not be real.", "This is the lowest state found from 65 collinear starts. The list's distances and energies, per V, are from rougher runs with fewer k-points, on one structure close to the final one. With the two compared states relaxed and with the full k-points, this state lies 22 meV per V below the state without moments."]}}